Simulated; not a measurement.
{"formula": "CdBeS2", "space_group": "P-4m2", "property": "effective masses", "method": {"name": "r²SCAN without spin–orbit coupling or phonons, as the bare bands' conductivity masses, averaged over each edge's carriers at 300 K", "program": "The DFT code and BoltzTraP2 26.3.1", "known_error": "In our tests against HSE06 with spin–orbit coupling, r²SCAN's mean masses were 8% off for the electrons of 12 semiconductors and 13% off for the holes of nine, which were mostly too light."}, "notes": ["A carrier's mass is the harmonic mean over directions.", "The distance to the next band is the least at one k-point, among the states within 0.1 eV of the edge.", "Spin–orbit coupling splits a degenerate valence top, and can make the holes' density-of-states mass lighter.", "The remaining notes are on the crystal's structure and ground state.", "The gap in r²SCAN is typically 20 to 30% too narrow, by our tests."], "structure": {"cell": {"a": 3.709, "c": 5.618}, "sites": [["Cd", "1a", 0, 0, 0], ["Be", "1c", 0.5, 0.5, 0.5], ["S", "2g", 0, 0.5, 0.3013]], "relaxed_in": "r²SCAN", "starting_structure": "a calculated one from the Open Quantum Materials Database"}, "values": {"electron_mass_mₑ": 0.26, "electron_masses_by_direction_mₑ": {"in the ab plane": 0.26, "along c": 0.28}, "electron_density_of_states_mass_mₑ": 0.26, "effective_density_of_conduction_states_at_300_K_per_cm3": 3.3e+18, "conduction_bottom_at": "Γ", "distance_to_the_next_conduction_band_eV": 1.11, "hole_mass_mₑ": 0.79, "hole_masses_by_direction_mₑ": {"in the ab plane": 0.76, "along c": 0.86}, "hole_density_of_states_mass_mₑ": 1.6, "effective_density_of_valence_states_at_300_K_per_cm3": 5.3e+19, "valence_top_at": "Γ", "distance_to_the_next_valence_band_eV": 0.0}, "ground_state": {"method": "r²SCAN", "program": "dft", "energy_above_hull_meV_per_atom": 95, "magnetic_order": "none"}, "notes_on_the_results": {"notes": ["Two bands meet at the valence top, to within 5 meV."]}, "run_times": {"this_property": ["r²SCAN single point with band energies, 6 runs (4 atoms, 108 k-points): from 6 s (bands at 75 k-points) to 9 s (bands at 195 k-points) on 4 vCPUs (AMD EPYC), summing to 42 s.", "BoltzTraP2, band interpolation and Boltzmann transport (4 atoms, 3 bands, 585 irreducible k-points): 29 s on 4 vCPUs (AMD EPYC).", "Together these used 4.7 vCPU-minutes."]}}